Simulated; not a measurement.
{"formula": "LaTaRu2", "space_group": "P4/mmm", "property": "relaxed structure and formation energy", "method": {"name": "r²SCAN", "program": "dft", "known_error": "On alloys and other crystals with few anions or none in our tests, it missed measured formation enthalpies by 0.05 eV per atom and volumes by 1.5% on average. Its competing phases and elements may have used any of our builds. Put on one zero, their energies agreed within 0.13 meV per atom in nine of ten, but about one magnetic run in fifty ended in another state."}, "notes": ["A learned potential took the relaxation's first steps, and DFT finished it. No distortion of lower symmetry was looked for, except any that an order of spins or orbitals brings, so the crystal may be unstable against one.", "The values with spin–orbit coupling rest on a further run, with no atom moved. All the others leave it out.", "The hull is built from a list of measured and predicted phases of these elements, in the same method. Most of those were relaxed by a learned potential and then loosely by DFT, which in a few left the potential's cell as it was.", "In our tests the cohesive energies of 22 transition metals missed by 0.4 eV per atom on average, and a compound carries its elements' errors in proportion.", "The states at the Fermi level are averaged over about 0.1 eV.", "Our list of phases has no other structure of this formula, so none was compared."], "structure": {"cell": {"a": 3.184, "c": 7.375}, "sites": [["La", "1a", 0, 0, 0], ["Ta", "1b", 0, 0, 0.5], ["Ru", "2h", 0.5, 0.5, 0.3001]], "relaxed_in": "r²SCAN", "before_relaxation": {"source": "a calculated one from the Alexandria database", "space_group": "P4/mmm", "cell": {"a": 3.205, "c": 7.367}, "sites": [["La", "1a", 0, 0, 0], ["Ta", "1b", 0, 0, 0.5], ["Ru", "2h", 0.5, 0.5, 0.2978]]}}, "values": {"formation_energy_eV_per_atom": -0.276, "energy_above_hull_meV_per_atom": 98, "cohesive_energy_eV_per_atom": 6.4, "band_gap_eV": 0.0, "states_at_fermi_level_per_eV_per_atom": 0.77, "unenhanced_sommerfeld_coefficient_mJ_per_K2_per_mol_of_atoms": 1.81, "density_g_per_cm3": 11.59, "volume_Å3_per_atom": 18.69, "magnetic_order": "none", "formation_energy_with_spin_orbit_eV_per_atom": -0.281, "band_gap_with_spin_orbit_eV": 0.0, "states_at_fermi_level_with_spin_orbit_per_eV_per_atom": 0.77, "dimensions_of_bonding": 3, "is_polar": false, "nearest_neighbours_Å": {"Ta–Ru": 2.69, "La–Ru": 3.16}, "neighbours": {"La": "8 Ru at 3.16 Å, 4 La at 3.18 Å and 2 Ta at 3.69 Å", "Ta": "8 Ru at 2.69 Å, 4 Ta at 3.18 Å and 2 La at 3.69 Å", "Ru": "4 Ta at 2.69 Å, 5 Ru (1 at 2.95 and 4 at 3.18 Å) and 4 La at 3.16 Å"}, "lowest_mixture_of_other_formulas": [{"formula": "Ta3Ru5", "space_group": "Pbam", "share_of_atoms": 0.5, "formation_energy_eV_per_atom": -0.401, "structure_is_by_analogy": true}, {"formula": "La2Ru", "space_group": "Pnma", "share_of_atoms": 0.375, "formation_energy_eV_per_atom": -0.319, "structure_is_from": "OQMD"}, {"formula": "TaRu", "space_group": "P2/m", "share_of_atoms": 0.125, "formation_energy_eV_per_atom": -0.429, "structure_is_from": "our own calculations"}], "energy_above_that_mixture_meV_per_atom": 98}, "notes_on_the_results": {"notes": ["The formation energy is relative to double hcp La, bcc Ta and hcp Ru.", "No lower state came from starting with parallel or opposed spins."]}, "run_times": {"relaxation_and_ground_state": ["The learned potential PET-MAD, first guess at the structure, which DFT may not use (4 atoms): 15 s on 4 vCPUs (AMD EPYC).", "r²SCAN single point, 17 runs: from 3 s (4 atoms, 147 k-points, spin-polarised) to 30 s (8 atoms, 256 k-points, spin-polarised, light settings) on 4 vCPUs, summing to 2.8 min.", "r²SCAN relaxation (4 atoms, 486 k-points, 5 steps): 12 s on 4 vCPUs (Intel Xeon).", "r²SCAN relaxation (4 atoms, 2,700 k-points, 5 steps): 12 s on 16 vCPUs (Intel Xeon).", "r²SCAN single point with band energies (4 atoms, 576 k-points, bands at 270 k-points): 7 s on 4 vCPUs (AMD EPYC).", "r²SCAN single point with density of states (4 atoms, 2,000 k-points): 29 s on 4 vCPUs (Intel Xeon).", "r²SCAN+SOC single point with density of states (4 atoms, 2,000 k-points): 18 s on 16 vCPUs (Intel Xeon).", "Together these used 23 vCPU-minutes."]}}